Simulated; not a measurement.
{"formula": "SrNiZnGe2", "space_group": "I-4m2", "property": "plasma frequency and Fermi velocity", "method": {"name": "r²SCAN", "program": "The DFT code and BoltzTraP2 26.3.1", "known_error": "In our tests on 28 metals, its plasma frequencies missed the measured ones by 13% in the median and were mostly too high, most of all in the magnets Fe and FeSn, at 1.7 and 2.6 times the measured."}, "notes": ["BoltzTraP2 interpolated the bands from 210 irreducible k-points. The sums over the Fermi surface are at 300 K, without spin–orbit coupling. The plasma frequency is Drude's, unscreened. All electrons are taken to have one mean free path λ, which isn't calculated. Correlations that make electrons heavier are left out."], "values": {"plasma_frequency_eV": 4.94, "rms_fermi_velocity_1e5_m_per_s": 6.7, "resistivity_times_mean_free_path_1e-16_ohm_m2": 13.9, "lowest_plasma_frequency_eV": 4.67, "highest_plasma_frequency_eV": 5.43, "resistivity_times_mean_free_path_along_best_axis_1e-16_ohm_m2": 12.4, "resistivity_times_mean_free_path_along_worst_axis_1e-16_ohm_m2": 14.8}, "structure": {"cell": {"a": 4.211, "c": 10.466}, "sites": [["Sr", "2a", 0, 0, 0], ["Ni", "2c", 0, 0.5, 0.25], ["Zn", "2d", 0, 0.5, 0.75], ["Ge", "4e", 0, 0, 0.3739]], "relaxed_in": "r²SCAN", "starting_structure": "a calculated one from the Open Quantum Materials Database"}, "ground_state": {"method": "r²SCAN", "program": "dft", "energy_above_hull_meV_per_atom": 36, "magnetic_order": "none"}, "notes_on_the_results": {"notes": ["The plasma frequency is 4.67 eV in the ab plane and 5.43 along c, with a root mean square of 4.94. On their own k-mesh, these sums have 0.39 states per eV and atom at the Fermi level.", "The resistivity times λ is 14.8 × 10⁻¹⁶ Ω m² in the ab plane and 12.4 along c, with a harmonic mean of 13.9."]}, "run_times": {"this_property": ["r²SCAN single point with band energies, 3 runs (5 atoms, 512 k-points): from 13 s (bands at 89 k-points) to 33 s (bands at 320 k-points) on 4 vCPUs (AMD EPYC), summing to 65 s.", "BoltzTraP2, band interpolation and Boltzmann transport, 2 runs (5 atoms, 3 bands): 8 s (89 irreducible k-points) and 9 s (210 irreducible k-points) on 4 vCPUs (AMD EPYC).", "Together these used 5.5 vCPU-minutes."]}}